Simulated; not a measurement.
{"material": "amorphous B₀.₆Si₀.₄O₁.₇ on monolayer MoS₂", "family": "amorphous insulators on monolayer channels", "design": {"channel": "MoS2", "host": "B", "guest": "Si", "share": 0.4, "nitrogen": 0}, "what": "one periodic stack of amorphous B₀.₆Si₀.₄O₁.₇ and monolayer MoS₂, with two interfaces", "formula": "Mo12B30H8O89S24Si20", "method": "A stack is periodic, with one perfect trigonal prismatic sheet of 12 formula units between the two faces of a film of the insulator. The film was melted and quenched alone by the learned potential PET-MAD, with every mass set to 25 u, and four hydrogens on each face, which extra anions balance (two H₂O in an oxide). Restraints kept it within 21 Å, the anions apart, and each hydrogen on an anion near its face. That potential, with D3's dispersion, laid the sheet on the film and set the stack's height. Then r²SCAN+rVV10 relaxed its atoms for up to about eight steps at Γ, and r²SCAN at one other k-point lined up the sheet and the film's middle by the potentials at their atoms. The insulator's edges are medians over 6 cells of the glass alone, which PET-MAD quenched and r²SCAN relaxed. They are from PBE0 with 1/ε∞ of exact exchange, in one snapshot of PET-MAD's zero-point and 300 K vibrations. The sheet is cut from the 2H crystal, as r²SCAN+rVV10 relaxes that. Its edges are the free sheet's in HSE06, each moved as spin–orbit coupling moves r²SCAN's. The code is our DFT code, but for the crystal, the spin–orbit shifts and the glass's ε∞, which are VASP's. VASP is version 6.6.1, in our patched build r9 for the channel, and its unpatched build for the permittivity. Stacks and cells of the glass are tested by their structures, with limits of our own, and those that fail are left out of the means. A stack fails if its film flew apart in the melt, if its film is polarised, if it holds a molecule of N₂, or if it partly crystallised. A cell of the glass fails for either of the last two reasons, and also counts as partly crystallised if neighbouring cations' bond-order vectors q₆ overlap by over 0.5 on average. One with a bond between two anions is also run in r²SCAN on 2×2×2 k-points, and fails unless it has a gap of at least 0.5 eV there. Any that fail several tests are counted under only one. The method's own check against measurements was made without these tests. A film counts as polarised if its ions' formal charges, such as −2 for O, add up to a dipole of over 15 e Å, or if its potential varies by over 1 eV with depth. That potential is r²SCAN's at the atoms, less the bulk glass's, averaged over each of six layers 3 Å deep, and without the part that the two surfaces share in the median of this design's films.", "check_against_measurements": {"summary": "This method failed its check, against 20 barriers for holes by photoemission on MoS₂ and WS₂ of one or more layers. A change of insulator was 1.31 eV off (root mean square), where 0.5 was allowed and predicting no change gives 1.28. The values were 1.0 eV off, and the worst, one each of TiO₂ and ZnO, 2.5 eV. Three changes of channel on silica were 0.95 eV off, against 0.57. Six conduction edges by internal photoemission were from 0.4 eV too low to 1.4 eV too high. These figures are from before hydrogen was tethered to the anions in the melt. The channel's gap, which the barrier for electrons subtracts, is unchecked, as are the density, the permittivity and the bonds.", "properties": {}}, "caveats": ["A stack has a gap if r²SCAN gives it over 0.3 eV at its one k-point. The others are averaged in, and the mean is unsound if they are the majority.", "By our own rule, a cell is partly crystallised if its cations' strongest Bragg peak is over half a perfect crystal's. Glassy ones have 0.15 to 0.4 of it, and some lie between.", "The hybrid's gaps of these glasses can miss those of real films by about 2 eV either way. Silica's is 9.9 eV against a measured 8.9 (Afanas'ev and Stesmans, 2000).", "The quick quench leaves defects in some films, such as molecules of water, or silicon with under four anions."], "caution": "Some of these results are doubtful; see the notes after them.", "this_stack": {"electron_barrier_ev": 3.601, "hole_barrier_ev": 4.8, "r2scan_gap_at_one_k_point_ev": 2.124}, "mean_of_all_stacks": {"electron_barrier_ev": 3.651, "hole_barrier_ev": 4.749, "percent_with_a_gap": 100.0}, "stacks_in_the_mean": "10 of 16", "partly_crystallised": false, "strongest_bragg_peak_of_the_cations": 0.239, "closest_pair_across_without_hydrogen": {"atoms": "S–O", "angstrom": 3.05}, "hydrogens_on_no_anion": 0, "oxygens_with_two_or_more_hydrogens": 0, "silicons_with_under_four_anions": 0, "quench_ps": 13.8, "structure_from_learned_potential": {"lattice_angstrom": [[11.0, 0.0, 0.0], [-5.5, 9.526, 0.0], [0.0, 0.0, 27.904]], "sites_fractional": [["Mo", 0.1566, 0.66, 0.0545], ["S", 0.8229, 0.3269, 0.9988], ["S", 0.8222, 0.3262, 0.1095], ["Mo", 0.3229, 0.9929, 0.055], ["S", 0.9899, 0.661, 0.9991], ["S", 0.99, 0.6601, 0.1106], ["Mo", 0.1557, 0.1601, 0.0552], ["S", 0.8224, 0.8266, 0.9997], ["S", 0.8236, 0.8285, 0.111], ["Mo", 0.3235, 0.4937, 0.0556], ["S", 0.9899, 0.1601, 0.9992], ["S", 0.9891, 0.1609, 0.1107], ["Mo", 0.49, 0.8264, 0.0548], ["S", 0.158, 0.4937, 0.9991], ["S", 0.1555, 0.4939, 0.1106], ["Mo", 0.4897, 0.3265, 0.0555], ["S", 0.1562, 0.9936, 0.9994], ["S", 0.1563, 0.9943, 0.1106], ["Mo", 0.657, 0.6608, 0.0558], ["S", 0.3226, 0.327, 0.0003], ["S", 0.3227, 0.3265, 0.1112], ["Mo", 0.8231, 0.9937, 0.055], ["S", 0.4911, 0.6591, 1.0], ["S", 0.4902, 0.6613, 0.1113], ["Mo", 0.6557, 0.1592, 0.0544], ["S", 0.3235, 0.827, 0.999], ["S", 0.3224, 0.8255, 0.1101], ["Mo", 0.8232, 0.4939, 0.0547], ["S", 0.4888, 0.1603, 0.9994], ["S", 0.49, 0.1594, 0.1107], ["Mo", 0.9893, 0.8273, 0.0552], ["S", 0.6562, 0.4944, 1.0], ["S", 0.6575, 0.4937, 0.111], ["Mo", 0.99, 0.3268, 0.0546], ["S", 0.6568, 0.9928, 0.999], ["S", 0.6564, 0.994, 0.1104], ["O", 0.2913, 0.4182, 0.8787], ["B", 0.7818, 0.4213, 0.433], ["B", 0.0081, 0.6712, 0.5576], ["O", 0.4309, 0.8809, 0.5714], ["O", 0.4742, 0.2612, 0.7401], ["O", 0.8385, 0.5514, 0.3146], ["O", 0.5636, 0.7404, 0.5888], ["Si", 0.7154, 0.4005, 0.3356], ["B", 0.9473, 0.6366, 0.2865], ["B", 0.8375, 0.0349, 0.4348], ["Si", 0.14, 0.5244, 0.5445], ["O", 0.7215, 0.4198, 0.6114], ["Si", 0.4189, 0.0062, 0.5966], ["O", 0.2232, 0.1512, 0.8909], ["O", 0.37, 0.6776, 0.902], ["O", 0.8834, 0.3851, 0.4311], ["Si", 0.5211, 0.2922, 0.7956], ["B", 0.4779, 0.8359, 0.768], ["O", 0.092, 0.1282, 0.6596], ["O", 0.1204, 0.944, 0.4721], ["O", 0.4579, 0.3117, 0.5663], ["O", 0.3857, 0.9698, 0.6531], ["O", 0.2869, 0.9677, 0.2727], ["O", 0.9166, 0.0382, 0.3961], ["B", 0.6663, 0.7778, 0.4675], ["B", 0.5468, 0.2854, 0.6989], ["O", 0.0771, 0.02, 0.243], ["O", 0.3655, 0.7229, 0.649], ["B", 0.6997, 0.1454, 0.3031], ["Si", 0.8218, 0.6368, 0.488], ["O", 0.8697, 0.0272, 0.2868], ["Si", 0.3306, 0.8237, 0.6817], ["O", 0.3002, 0.606, 0.5628], ["O", 0.5473, 0.633, 0.3794], ["O", 0.6641, 0.1216, 0.2558], ["O", 0.1796, 0.8587, 0.2044], ["O", 0.6886, 0.0347, 0.3296], ["B", 0.311, 0.9235, 0.228], ["O", 0.7652, 0.9158, 0.461], ["Si", 0.2482, 0.4159, 0.2729], ["B", 0.9996, 0.105, 0.6968], ["O", 0.001, 0.7768, 0.2836], ["O", 0.5134, 0.0061, 0.8941], ["O", 0.7081, 0.4156, 0.3927], ["O", 0.1009, 0.2683, 0.2666], ["O", 0.4783, 0.3449, 0.9098], ["O", 0.8352, 0.1543, 0.4464], ["B", 0.1617, 0.8791, 0.8421], ["O", 0.7044, 0.8251, 0.3292], ["B", 0.9069, 0.1041, 0.852], ["O", 0.2996, 0.0322, 0.5724], ["O", 0.9821, 0.0669, 0.8811], ["O", 0.39, 0.2969, 0.8202], ["O", 0.546, 0.1697, 0.8172], ["O", 0.8826, 0.6526, 0.7957], ["O", 0.5698, 0.3695, 0.3116], ["O", 0.9994, 0.5175, 0.7957], ["O", 0.0558, 0.7134, 0.6034], ["B", 0.9602, 0.3083, 0.611], ["B", 0.674, 0.7761, 0.618], ["O", 0.6777, 0.6549, 0.777], ["O", 0.7575, 0.4724, 0.4745], ["B", 0.9279, 0.2906, 0.4337], ["O", 0.1642, 0.7563, 0.6907], ["O", 0.2337, 0.5767, 0.8202], ["O", 0.2847, 0.1755, 0.4979], ["O", 0.071, 0.3491, 0.7965], ["O", 0.814, 0.8749, 0.6086], ["B", 0.5726, 0.7202, 0.3403], ["O", 0.6855, 0.3193, 0.6999], ["O", 0.8916, 0.672, 0.5412], ["O", 0.5345, 0.7519, 0.7601], ["Si", 0.3453, 0.3054, 0.8748], ["O", 0.1135, 0.7476, 0.8251], ["Si", 0.0647, 0.0468, 0.3843], ["B", 0.1735, 0.4146, 0.4551], ["O", 0.9197, 0.1061, 0.803], ["O", 0.9435, 0.7156, 0.4479], ["Si", 0.4263, 0.6203, 0.418], ["O", 0.9213, 0.5434, 0.6766], ["O", 0.95, 0.7939, 0.6744], ["O", 0.1805, 0.1892, 0.5802], ["O", 0.2946, 0.4934, 0.2214], ["O", 0.8608, 0.2926, 0.6435], ["O", 0.5026, 0.3896, 0.2314], ["O", 0.0678, 0.3357, 0.4235], ["O", 0.081, 0.6282, 0.5286], ["B", 0.1978, 0.0877, 0.4642], ["O", 0.1316, 0.4278, 0.5001], ["Si", 0.3037, 0.1753, 0.5549], ["Si", 0.8404, 0.8465, 0.6656], ["O", 0.5642, 0.155, 0.5927], ["O", 0.1113, 0.1021, 0.3309], ["B", 0.331, 0.6226, 0.335], ["O", 0.3136, 0.4748, 0.4434], ["B", 0.9959, 0.6378, 0.8059], ["B", 0.0382, 0.8491, 0.437], ["Si", 0.0225, 0.7031, 0.6601], ["B", 0.0023, 0.2209, 0.7753], ["O", 0.8674, 0.3458, 0.2139], ["O", 0.499, 0.9048, 0.8106], ["B", 0.0853, 0.1712, 0.6142], ["Si", 0.4151, 0.7365, 0.5933], ["O", 0.3019, 0.969, 0.8425], ["O", 0.3667, 0.3854, 0.2962], ["O", 0.4603, 0.6981, 0.3124], ["Si", 0.0372, 0.1061, 0.2814], ["Si", 0.4649, 0.013, 0.8394], ["O", 0.0471, 0.8916, 0.3904], ["B", 0.1016, 0.4832, 0.8038], ["O", 0.5264, 0.7335, 0.4581], ["Si", 0.5592, 0.2975, 0.605], ["O", 0.9807, 0.1988, 0.603], ["O", 0.7475, 0.275, 0.3237], ["Si", 0.8006, 0.3951, 0.6575], ["O", 0.6657, 0.4401, 0.8032], ["Si", 0.3472, 0.575, 0.8572], ["O", 0.0709, 0.9208, 0.859], ["O", 0.1849, 0.1457, 0.4226], ["O", 0.6704, 0.7272, 0.6647], ["O", 0.0079, 0.5785, 0.2558], ["B", 0.4814, 0.3813, 0.2802], ["B", 0.0949, 0.047, 0.8761], ["O", 0.8809, 0.9775, 0.7013], ["B", 0.5692, 0.675, 0.7897], ["B", 0.7396, 0.5796, 0.7921], ["Si", 0.1238, 0.9048, 0.2527], ["O", 0.4965, 0.6178, 0.8313], ["B", 0.9383, 0.458, 0.2345], ["O", 0.4045, 0.8572, 0.7332], ["O", 0.43, 0.9401, 0.2095], ["O", 0.4818, 0.2791, 0.6567], ["B", 0.7529, 0.961, 0.3152], ["O", 0.2223, 0.5148, 0.3108], ["O", 0.7041, 0.6842, 0.4844], ["O", 0.036, 0.4331, 0.5878], ["O", 0.0326, 0.2107, 0.7286], ["O", 0.8165, 0.1393, 0.8737], ["O", 0.3238, 0.6514, 0.3826], ["H", 0.7221, 0.2038, 0.2357], ["H", 0.3585, 0.4754, 0.2033], ["H", 0.514, 0.9962, 0.2291], ["H", 0.5809, 0.3805, 0.221], ["H", 0.5565, 0.4388, 0.9077], ["H", 0.8358, 0.1496, 0.9077], ["H", 0.6133, 0.0405, 0.8956], ["H", 0.4165, 0.7782, 0.8974]]}, "structure_after_r2scan": {"lattice_angstrom": [[11.0, 0.0, 0.0], [-5.5, 9.526, 0.0], [0.0, 0.0, 27.904]], "sites_fractional": [["Mo", 0.1324, 0.6541, 0.0573], ["S", 0.7986, 0.3208, 0.0014], ["S", 0.7975, 0.32, 0.1131], ["Mo", 0.2987, 0.987, 0.0578], ["S", 0.9656, 0.6545, 0.0017], ["S", 0.9661, 0.6537, 0.1138], ["Mo", 0.1318, 0.154, 0.0578], ["S", 0.7988, 0.8207, 0.0021], ["S", 0.7997, 0.8217, 0.1142], ["Mo", 0.299, 0.4878, 0.058], ["S", 0.9653, 0.1544, 0.0019], ["S", 0.9654, 0.1546, 0.114], ["Mo", 0.4655, 0.8205, 0.0573], ["S", 0.1326, 0.4871, 0.0016], ["S", 0.1314, 0.4877, 0.1136], ["Mo", 0.4653, 0.3203, 0.0581], ["S", 0.1317, 0.987, 0.0018], ["S", 0.1322, 0.9878, 0.1136], ["Mo", 0.6325, 0.6548, 0.0584], ["S", 0.2988, 0.3209, 0.0023], ["S", 0.2985, 0.3205, 0.114], ["Mo", 0.7992, 0.9877, 0.0579], ["S", 0.4664, 0.6533, 0.002], ["S", 0.4657, 0.6554, 0.1139], ["Mo", 0.6314, 0.1538, 0.0574], ["S", 0.2989, 0.8209, 0.0012], ["S", 0.2991, 0.8196, 0.1129], ["Mo", 0.7993, 0.4875, 0.0576], ["S", 0.4646, 0.154, 0.0017], ["S", 0.4653, 0.1534, 0.1139], ["Mo", 0.9656, 0.8208, 0.058], ["S", 0.6324, 0.4886, 0.0027], ["S", 0.6328, 0.4872, 0.114], ["Mo", 0.9652, 0.3209, 0.0577], ["S", 0.6329, 0.9875, 0.0016], ["S", 0.6319, 0.9874, 0.1135], ["O", 0.2975, 0.406, 0.8748], ["B", 0.7856, 0.439, 0.4316], ["B", 0.0189, 0.6892, 0.5559], ["O", 0.4394, 0.8725, 0.5681], ["O", 0.4976, 0.2552, 0.7392], ["O", 0.8515, 0.5564, 0.3143], ["O", 0.5573, 0.7217, 0.5903], ["Si", 0.7238, 0.4087, 0.3347], ["B", 0.9603, 0.6442, 0.2868], ["B", 0.8397, 0.0516, 0.4325], ["Si", 0.1405, 0.5364, 0.5384], ["O", 0.7376, 0.4105, 0.6084], ["Si", 0.428, 0.0007, 0.591], ["O", 0.2366, 0.1414, 0.8885], ["O", 0.3643, 0.663, 0.8945], ["O", 0.8877, 0.4035, 0.4303], ["Si", 0.5385, 0.2903, 0.7951], ["B", 0.4906, 0.8398, 0.7627], ["O", 0.0616, 0.1351, 0.6673], ["O", 0.1118, 0.9619, 0.4762], ["O", 0.469, 0.3069, 0.5669], ["O", 0.3868, 0.9669, 0.6471], ["O", 0.303, 0.973, 0.2766], ["O", 0.9202, 0.0506, 0.395], ["B", 0.6704, 0.7938, 0.4657], ["B", 0.5689, 0.2791, 0.6978], ["O", 0.0976, 0.0318, 0.2481], ["O", 0.3611, 0.7185, 0.6471], ["B", 0.7121, 0.1568, 0.3034], ["Si", 0.8304, 0.6565, 0.4869], ["O", 0.8912, 0.0506, 0.2877], ["Si", 0.3342, 0.8268, 0.679], ["O", 0.2942, 0.5982, 0.5618], ["O", 0.5623, 0.6499, 0.377], ["O", 0.6806, 0.1407, 0.2556], ["O", 0.1932, 0.8684, 0.208], ["O", 0.6991, 0.0422, 0.328], ["B", 0.3251, 0.9295, 0.2312], ["O", 0.7601, 0.9335, 0.4583], ["Si", 0.2694, 0.4341, 0.2686], ["B", 0.9685, 0.0963, 0.7044], ["O", 0.0164, 0.7851, 0.2871], ["O", 0.5064, 0.9861, 0.8911], ["O", 0.7101, 0.4287, 0.3913], ["O", 0.1254, 0.2838, 0.2638], ["O", 0.4885, 0.3398, 0.9083], ["O", 0.8409, 0.1732, 0.4435], ["B", 0.1743, 0.8748, 0.8358], ["O", 0.7261, 0.8398, 0.327], ["B", 0.8997, 0.0665, 0.8625], ["O", 0.3159, 0.0295, 0.5627], ["O", 0.9925, 0.0462, 0.8884], ["O", 0.4036, 0.2883, 0.8188], ["O", 0.5672, 0.1715, 0.8182], ["O", 0.8915, 0.6572, 0.7916], ["O", 0.5832, 0.3766, 0.3075], ["O", 0.9903, 0.5066, 0.7955], ["O", 0.0647, 0.7265, 0.6022], ["B", 0.9838, 0.3224, 0.6048], ["B", 0.6682, 0.7631, 0.62], ["O", 0.6834, 0.6537, 0.7731], ["O", 0.762, 0.4923, 0.4728], ["B", 0.9321, 0.3091, 0.4297], ["O", 0.1696, 0.7646, 0.6899], ["O", 0.2208, 0.5447, 0.8147], ["O", 0.257, 0.1914, 0.5079], ["O", 0.0234, 0.3166, 0.8107], ["O", 0.8046, 0.8751, 0.613], ["B", 0.5925, 0.7368, 0.3374], ["O", 0.7078, 0.3126, 0.6972], ["O", 0.9005, 0.6878, 0.5402], ["O", 0.541, 0.7512, 0.754], ["Si", 0.3563, 0.2972, 0.8731], ["O", 0.1253, 0.7438, 0.8175], ["Si", 0.075, 0.0712, 0.3868], ["B", 0.1781, 0.4323, 0.4469], ["O", 0.9042, 0.0714, 0.8132], ["O", 0.9511, 0.7348, 0.4465], ["Si", 0.4362, 0.6348, 0.4133], ["O", 0.9348, 0.5446, 0.6726], ["O", 0.9489, 0.7917, 0.6744], ["O", 0.2072, 0.1683, 0.602], ["O", 0.3103, 0.5104, 0.217], ["O", 0.8909, 0.2957, 0.6413], ["O", 0.4717, 0.3289, 0.2306], ["O", 0.0697, 0.3529, 0.4163], ["O", 0.096, 0.6535, 0.526], ["B", 0.1845, 0.1066, 0.4711], ["O", 0.138, 0.4528, 0.4913], ["Si", 0.3091, 0.1742, 0.56], ["Si", 0.8326, 0.8372, 0.6686], ["O", 0.5761, 0.1474, 0.5892], ["O", 0.1303, 0.1327, 0.3346], ["B", 0.3523, 0.6439, 0.3296], ["O", 0.3174, 0.4864, 0.4353], ["B", 0.0006, 0.635, 0.8018], ["B", 0.045, 0.8709, 0.4384], ["Si", 0.0281, 0.7078, 0.6588], ["B", 0.969, 0.1925, 0.7871], ["O", 0.9058, 0.3505, 0.2167], ["O", 0.5163, 0.9082, 0.8054], ["B", 0.1011, 0.1803, 0.6219], ["Si", 0.4131, 0.7265, 0.5921], ["O", 0.3138, 0.9676, 0.8328], ["O", 0.3915, 0.4117, 0.2931], ["O", 0.4834, 0.7182, 0.3085], ["Si", 0.0586, 0.1254, 0.283], ["Si", 0.4762, 0.0099, 0.8359], ["O", 0.0661, 0.9197, 0.3922], ["B", 0.0806, 0.4584, 0.8063], ["O", 0.5289, 0.7401, 0.4561], ["Si", 0.5741, 0.2905, 0.6034], ["O", 0.043, 0.2424, 0.5951], ["O", 0.7559, 0.2812, 0.327], ["Si", 0.8206, 0.3917, 0.6544], ["O", 0.6778, 0.4427, 0.8009], ["Si", 0.3427, 0.5575, 0.8509], ["O", 0.084, 0.911, 0.8568], ["O", 0.1798, 0.1685, 0.4292], ["O", 0.6676, 0.7066, 0.665], ["O", 0.0206, 0.5905, 0.2546], ["B", 0.4835, 0.3718, 0.2771], ["B", 0.1074, 0.0342, 0.877], ["O", 0.861, 0.9598, 0.7068], ["B", 0.5705, 0.6694, 0.7835], ["B", 0.7479, 0.5812, 0.7888], ["Si", 0.1407, 0.914, 0.2568], ["O", 0.4885, 0.6045, 0.8224], ["B", 0.9647, 0.4669, 0.2352], ["O", 0.4175, 0.8659, 0.7287], ["O", 0.4423, 0.9435, 0.2122], ["O", 0.5018, 0.2725, 0.6559], ["B", 0.7715, 0.9761, 0.3142], ["O", 0.2445, 0.5363, 0.3054], ["O", 0.7169, 0.7092, 0.4845], ["O", 0.0199, 0.437, 0.5766], ["O", 0.9901, 0.193, 0.7387], ["O", 0.7998, 0.0819, 0.8869], ["O", 0.342, 0.6743, 0.3771], ["H", 0.7495, 0.2202, 0.2361], ["H", 0.3204, 0.4595, 0.1906], ["H", 0.5288, 0.004, 0.2299], ["H", 0.5385, 0.3014, 0.2209], ["H", 0.5434, 0.4338, 0.9204], ["H", 0.8193, 0.0875, 0.9209], ["H", 0.6045, 0.0137, 0.8957], ["H", 0.4096, 0.7637, 0.8907]]}, "definitions": "The barrier for holes is the channel's valence edge less the insulator's, and that for electrons is the insulator's conduction edge less the channel's. By our own rule, the glass's valence edge passes over one filled level for every 20 anions, which in oxides usually puts it 0.2 to 0.7 eV under the highest, and with nitrogen can put it further. Its conduction edge passes over up to as many empty levels that are spread over fewer than ten atoms.", "notes_on_the_results": {"caveats": ["The barriers rest on the dipoles of the film's faces, which the potential and the assumed amount of hydrogen set, and the standard errors leave that out. The potential feels no long-range field, and nothing keeps a film unpolarised. So a stack's barriers are for the film's middle, between faces whose own can differ by up to 1 eV in the stacks that count. An insulator that is grown on a sheet may meet it quite differently, and its screening of the sheet's gap isn't included."]}, "run_times": ["r²SCAN and HSE06 on the channel in our DFT code, 2 runs (3 to 12 atoms): 8 to 30 s each on 16 vCPUs (AMD EPYC, Intel Xeon).", "melt, quench and vibrations of the glass with PET-MAD, 6 runs (127 atoms): 986 to 2,256 s each on 4 vCPUs (AMD EPYC, Intel Xeon).", "r²SCAN relaxation of the glass in our DFT code, 6 runs (127 atoms): 187 to 671 s each on 16 vCPUs (AMD EPYC).", "levels of the glass in our DFT code, once with HSE06 and twice with dielectric-dependent PBE0, 6 runs (127 atoms): 265 to 367 s each on 16 vCPUs (AMD EPYC, Intel Xeon).", "melt and quench of the film with PET-MAD, 16 runs (147 atoms): 2,147 to 4,354 s each on 4 vCPUs (AMD EPYC).", "relaxation of the sheet on the film with PET-MAD and D3, 16 runs (183 atoms): 515 to 844 s each on 4 vCPUs (AMD EPYC).", "r²SCAN+rVV10 relaxation of the stack in our DFT code, 16 runs (183 atoms): 61 to 147 s each on 16 vCPUs (AMD EPYC, Intel Xeon)."]}